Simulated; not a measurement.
{"formula": "Mg10PtBi4", "space_group": "I4/m", "property": "spin–orbit splittings at the band edges", "method": {"name": "r²SCAN with spin–orbit coupling", "program": "dft", "known_error": "In our tests on 11 semiconductors with no atom heavier than tellurium, r²SCAN's split-off energies were typically 5% under the measured ones (in Carrier and Wei, arXiv:cond-mat/0403409), while its gaps are usually too narrow, and its spin splittings have had only one test against measurement (Sakano et al., arXiv:1205.3005)."}, "notes": ["The bands, and so the gap, were made self-consistent with spin–orbit coupling, with no atom moved.", "The crystal has an inversion, which with time reversal keeps every level twofold, so no band's spins are split.", "The remaining notes are on the crystal's structure and ground state.", "The ground state's two gaps alone don't show whether spin–orbit coupling has inverted the bands.", "Without spin–orbit coupling, the gap in r²SCAN+rVV10 of a compound of Pb, Bi or Po can be far wider than the real one, as it is in PbTe and Bi₂Te₃.", "With spin–orbit coupling a gap in r²SCAN+rVV10 is usually too narrow, unless the bands are inverted, so it needn't be nearer the real one than the gap without."], "caution": "Some of these results are doubtful; see the notes after them.", "values": {"r²SCAN_gap_without_the_coupling_eV": 0.56, "r²SCAN_gap_with_the_coupling_eV": 0.2, "valence_top_at": "Γ", "conduction_bottom_at": "Γ", "valence_spin_splitting_meV": 0, "valence_spin_splitting_coefficient_α_eV_Å": 0, "conduction_spin_splitting_meV": 0, "conduction_spin_splitting_coefficient_α_eV_Å": 0}, "structure": {"cell": {"a": 10.773, "c": 6.84}, "sites": [["Mg", "4d", 0, 0.5, 0.25], ["Mg", "16i", 0.0894, 0.1776, 0.2209], ["Pt", "2a", 0, 0, 0], ["Bi", "8h", 0.1989, 0.4014, 0]], "relaxed_in": "r²SCAN+rVV10", "starting_structure": "a calculated one from the Alexandria database"}, "ground_state": {"method": "r²SCAN+rVV10", "program": "dft", "energy_above_hull_meV_per_atom": 0, "magnetic_order": "none"}, "notes_on_the_results": {"notes": ["In so narrow a gap the coupling may have inverted the bands, which this calculation doesn't check.", "Without the coupling, neither edge is a threefold level that lies clear of the other bands, so no split-off energy is given."]}, "run_times": {"this_property": ["r²SCAN single point, 2 runs (15 atoms): 9 s (32 k-points) and 12 s (96 k-points) on 4 vCPUs (AMD EPYC).", "r²SCAN single point with band energies, 2 runs (15 atoms, 81 k-points): 9 s (bands at 41 k-points) and 11 s (bands at 63 k-points) on 16 vCPUs (AMD EPYC).", "r²SCAN single point with band energies (15 atoms, 81 k-points, bands at 10 k-points): 11 s on 4 vCPUs (AMD EPYC).", "r²SCAN+SOC single point with band energies (15 atoms, 45 k-points, with a search for the band edges over many further k-points): 15 s on 16 vCPUs (AMD EPYC).", "Together these used 11 vCPU-minutes."]}}